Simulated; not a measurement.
{"formula": "Sc3VO6", "space_group": "R-3", "property": "band gap", "method": {"name": "HSE06, without phonons or spin–orbit coupling", "program": "dft", "known_error": "In our tests on seven magnetic oxides of Ti or V, HSE06's gap was 0.9 to 2.2 eV wider than the measured one."}, "notes": ["The least direct gap is taken within one spin.", "Excitations within a partly filled d shell can absorb light far below this gap.", "Coordinates of k are in the reciprocal axes of the conventional cell.", "The remaining notes are on the crystal's structure and ground state.", "r²SCAN+U can choose the wrong magnetic order, or give one to a crystal that really has none."], "caution": "Some of these results are doubtful; see the notes after them.", "values": {"band_gap_eV": 2.93, "gap_type": "indirect, but nearly direct", "valence_top_at": "zone-boundary point k = (0.5, 0.5, 0)", "conduction_bottom_at": "zone-boundary point k = (0, 1, 0.5)", "least_direct_gap_eV": 2.95, "least_direct_gap_at": "zone-boundary point k = (0.5, 0.5, 0)", "sizes_of_the_largest_moments_within_atomic_spheres_μB": {"V": 1.56}}, "structure": {"cell": {"a": 8.817, "c": 10.244}, "sites": [["Sc", "18f", 0.0427, 0.2678, 0.2046], ["V", "3a", 0, 0, 0], ["V", "3b", 0, 0, 0.5], ["O", "18f", 0.0243, 0.2101, 0.4002], ["O", "18f", 0.027, 0.1873, 0.8768]], "relaxed_in": "r²SCAN+U (U = 1 eV on V)", "starting_structure": "a calculated one from the Alexandria database"}, "ground_state": {"method": "r²SCAN+U", "program": "dft", "energy_above_hull_meV_per_atom": 3, "band_gap_eV": 1.39, "magnetic_order": "ferromagnetic", "kind_of_order_is_decided_in_this_method": false}, "notes_on_the_results": {"notes": ["Both edges belong to the majority spin.", "HSE06's state is the lower of two that were found with the d or f orbitals filled differently, by 39 meV per atom.", "The remaining notes are on the crystal's structure and ground state.", "The magnetic order is undecided, since the lowest states are too close to rank with confidence.", "The gap depends on the order: in r²SCAN+U and on the same k-points, another state, with opposed spins and no net moment, has a gap that is 0.17 eV wider."]}, "run_times": {"this_property": ["HSE06 single point, 2 runs (20 atoms, 32 k-points, spin-polarised): 43 to 72 s each on 16 vCPUs.", "PBEsol+U single point, 6 runs (20 atoms, 3×3×3 k-mesh, spin-polarised): 5 to 76 s each on 4 vCPUs, summing to 4.8 min.", "PBEsol+U single point, 2 runs (20 atoms, 3×3×3 k-mesh, spin-polarised): 24 to 70 s each on 16 vCPUs (AMD EPYC).", "PBEsol+U search for the lowest filling of the orbitals (20 atoms, 3×3×3 k-mesh, spin-polarised, light settings): 9.8 min on 4 vCPUs (Intel Xeon).", "Together these used 1.9 vCPU-hours."]}}